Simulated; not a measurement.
{"formula": "Sr3InBi3", "space_group": "Pnma", "property": "electric field gradients and quadrupole couplings", "method": {"name": "r²SCAN+rVV10", "program": "dft", "known_error": "In our tests on 74 crystals, 83 quadrupole couplings of various elements lay typically 10% from the measured ones, and within 25% four times in five, though small ones can be far off."}, "notes": ["The gradients are for atoms at rest. Vzz is the tensor's principal value of largest size. A coupling is the size of eQVzz/h, for the isotope's tabulated quadrupole moment Q (Stone, IAEA, INDC(NDS)-0833, 2021, and for Bi arXiv:2503.19488). A site's number counts its element's sites in the structure's order. The gradients are calculated with harder PAW data than usual, which can change the gradients at elements other than Bi by about a tenth.", "Spin–orbit coupling is left out, which can move the gradients at and beside In and Bi. In our tests it moved some heavy elements' by next to nothing, and Bi's in Bi₂Se₃ by over half."], "caution": "Some of these results are doubtful; see the notes after them.", "values": {"sites": {"Sr1": {"Vzz_1e21_V_per_m2": 2.51, "asymmetry": 0.65, "isotope": "87Sr", "quadrupole_coupling_size_MHz": 18.5, "highest_NQR_line_MHz": 2.97}, "Sr2": {"Vzz_1e21_V_per_m2": 4.74, "asymmetry": 0.08, "isotope": "87Sr", "quadrupole_coupling_size_MHz": 35.0, "highest_NQR_line_MHz": 5.83}, "Sr3": {"Vzz_1e21_V_per_m2": 1.56, "asymmetry": 0.27, "isotope": "87Sr", "quadrupole_coupling_size_MHz": 11.5, "highest_NQR_line_MHz": 1.91}, "In": {"Vzz_1e21_V_per_m2": 1.74, "asymmetry": 0.44, "isotope": "115In", "quadrupole_coupling_size_MHz": 32.5, "highest_NQR_line_MHz": 5.34}, "Bi1": {"Vzz_1e21_V_per_m2": -57.8, "asymmetry": 0.56, "Vzz_axis": "at 87° to its shortest bond (to In)", "isotope": "209Bi", "quadrupole_coupling_size_MHz": 590, "highest_NQR_line_MHz": 95.8}, "Bi2": {"Vzz_1e21_V_per_m2": 74.1, "asymmetry": 0.25, "Vzz_axis": "towards a neighbouring In", "isotope": "209Bi", "quadrupole_coupling_size_MHz": 756, "highest_NQR_line_MHz": 125}, "Bi3": {"Vzz_1e21_V_per_m2": 68.7, "asymmetry": 0.02, "Vzz_axis": "towards a neighbouring In", "isotope": "209Bi", "quadrupole_coupling_size_MHz": 701, "highest_NQR_line_MHz": 117}}}, "structure": {"cell": {"a": 13.879, "b": 4.824, "c": 15.126}, "sites": [["Sr", "4c", 0.0553, 0.25, 0.1143], ["Sr", "4c", 0.2726, 0.25, 0.2792], ["Sr", "4c", 0.3522, 0.25, 0.9971], ["In", "4c", 0.0679, 0.25, 0.7015], ["Bi", "4c", 0.0437, 0.25, 0.3537], ["Bi", "4c", 0.116, 0.25, 0.894], ["Bi", "4c", 0.2602, 0.25, 0.6146]], "relaxed_in": "r²SCAN+rVV10", "starting_structure": "a guess, made by putting other elements into another crystal's structure, and relaxing or resizing it with learned potentials"}, "ground_state": {"method": "r²SCAN+rVV10", "program": "dft", "energy_above_hull_meV_per_atom": 0, "magnetic_order": "none"}, "notes_on_the_results": {"notes": ["By Löwdin's projections, Bi1's p orbital along the axis of Vzz holds 1.44 electrons, and the two across it 1.15 each on average; Bi2's p orbital along the axis of Vzz holds 1.04 electrons, and the two across it 1.40 each on average; Bi3's p orbital along the axis of Vzz holds 1.05 electrons, and the two across it 1.39 each on average. These counts move charge from anions to cations, so they compare only between sites with like neighbours, and to about 0.03 electron. In our tests such counts followed large changes of a gradient, but not always those of about 10%.", "At Sr1, Sr2, Sr3 and In, a coarser mesh of k-points may change the gradient by up to a quarter, or by 0.04 × 10²¹ V/m² where it is small.", "The remaining notes are on the crystal's structure and ground state.", "The ground state's bands, in r²SCAN+rVV10, touch or overlap only slightly, and that functional can close a real gap.", "Spin–orbit coupling takes the ground state's density of states at the Fermi level from 0.01 to 0.06 per eV per atom."]}, "run_times": {"this_property": ["r²SCAN+rVV10 single point with electric field gradients, 2 runs (28 atoms, 800 eV cutoff): 98 s (48 k-points) and 2.0 min (108 k-points) on 16 vCPUs (AMD EPYC).", "r²SCAN+rVV10 single point (28 atoms, 90 k-points): 72 s on 16 vCPUs (AMD EPYC).", "Together these used 78 vCPU-minutes."]}}